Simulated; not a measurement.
{"series": "on hydroxylated β-Ga₂O₃(010), with 5.8 terminal OH and 5.8 bridging OH per nm²: SiH₂L₂ binds at O–H and loses L as HL", "what_changes": "the ligand L", "about": "These values are gathered from the members' own records, and the series may have further members that aren't given here. A pair of members is compared in the methods that have both. The methods disagree on it if two put it in opposite orders, each by more than any stated margin, and it's otherwise too close to tell if one is within that margin. Signs are counted likewise. A percentage is null where the mean size is within the margin. Agreement between methods doesn't show that they're right.", "quantities": [{"quantity": "the saddle's energy from the gas, in eV", "methods_and_checks": ["Plane-wave PAW DFT on slabs in VASP 6.6.1, with no zero-point terms. A learned potential proposed the structures, r²SCAN+rVV10 converged them, and any other method is a single point on those. This sort of step missed our check against measurements. Against 4 measured apparent activation energies, of silanes with silica's OH and of water with Al–CH₃, with zero-point terms added, r²SCAN+rVV10 was off by 0.27 eV on average (31% of their mean size), and too low in 2. On the same structures the error was 0.26 eV (30%) in HSE06-D3(BJ), 0.28 eV (33%) in rev-vdW-DF2, 0.48 eV (56%) in RPBE. Of 5 differences over 0.3 eV between those cases, r²SCAN+rVV10 had the right sign in 3, and was off by 0.45 eV (55%) on average. One reference was measured in supercritical CO₂, and one is our slope through two measured rates. No barrier of a metal precursor, or on a nitride, was checked. As a rough test of energies, one molecule's ligand exchanges in r²SCAN+rVV10 released this share of a whole cycle's measured heat, which includes the film's condensation: 72% for Al₂O₃. These checks, and any counts of repeated searches, are from calculations in our DFT code, another code. On our DFT code's structures for 81 cases, VASP's barriers and energies differed from that code's by a mean 0.016 eV in r²SCAN+rVV10 (1.4% of their mean size), by 0.009 eV or less in HSE06-D3(BJ) and RPBE (under 1%), and by 0.031 eV in rev-vdW-DF2 (3%). In the 38 quickest of 64 cases that were repeated whole, r²SCAN+rVV10's values differed by a median 0.013 eV (1%). But three of those searches ended with another path or site, and had values up to fourfold, or 1.5 eV, apart. RPBE has no dispersion term, so can put a state that dispersion binds, as it does a large adsorbed molecule, far too high. The methods' agreement is therefore also counted without it."], "members": [{"member": "Cl", "note": "Its own record lists a doubt. Its barrier is out of a deeper well, in which a ligand has passed to the surface.", "r²SCAN+rVV10": -0.19, "HSE06-D3(BJ)": -0.23, "rev-vdW-DF2": -0.1, "RPBE": 0.71}, {"member": "NEt₂", "note": "Its own record lists a doubt. Its largest rise ends at a product far above its lowest.", "r²SCAN+rVV10": -0.45, "HSE06-D3(BJ)": -0.34, "rev-vdW-DF2": -0.34, "RPBE": 1.32}], "agreement": {"margin": 0.03, "all methods but RPBE": {"on_each_member's_sign": {"agree": 2, "disagree": 0}, "on_each_pair's_order": {"agree": 1, "disagree": 0}}, "all methods": {"on_each_member's_sign": {"agree": 0, "disagree": 2}, "on_each_pair's_order": {"agree": 0, "disagree": 1}}, "HSE06-D3(BJ) against r²SCAN+rVV10": {"on_each_member's_sign": {"agree": 2, "disagree": 0}, "on_each_pair's_order": {"agree": 1, "disagree": 0}, "mean_difference": 0.035, "mean_absolute_difference_as_percent_of_the_mean_size": 23.4, "mean_absolute_difference_in_changes_between_members_as_percent_of_their_mean_size": 57.7}, "rev-vdW-DF2 against r²SCAN+rVV10": {"on_each_member's_sign": {"agree": 2, "disagree": 0}, "on_each_pair's_order": {"agree": 1, "disagree": 0}, "mean_difference": 0.1, "mean_absolute_difference_as_percent_of_the_mean_size": 31.2, "mean_absolute_difference_in_changes_between_members_as_percent_of_their_mean_size": 7.7}, "RPBE against r²SCAN+rVV10": {"on_each_member's_sign": {"agree": 0, "disagree": 2}, "on_each_pair's_order": {"agree": 0, "disagree": 1}, "mean_difference": 1.33, "mean_absolute_difference_as_percent_of_the_mean_size": 417.2, "mean_absolute_difference_in_changes_between_members_as_percent_of_their_mean_size": 334.6}}}, {"quantity": "the adsorption energy, in eV", "methods_and_checks": ["Plane-wave PAW DFT on slabs in VASP 6.6.1, with no zero-point terms. A learned potential proposed the structures, r²SCAN+rVV10 converged them, and any other method is a single point on those. This sort of step missed our check against measurements. Against 4 measured apparent activation energies, of silanes with silica's OH and of water with Al–CH₃, with zero-point terms added, r²SCAN+rVV10 was off by 0.27 eV on average (31% of their mean size), and too low in 2. On the same structures the error was 0.26 eV (30%) in HSE06-D3(BJ), 0.28 eV (33%) in rev-vdW-DF2, 0.48 eV (56%) in RPBE. Of 5 differences over 0.3 eV between those cases, r²SCAN+rVV10 had the right sign in 3, and was off by 0.45 eV (55%) on average. One reference was measured in supercritical CO₂, and one is our slope through two measured rates. No barrier of a metal precursor, or on a nitride, was checked. As a rough test of energies, one molecule's ligand exchanges in r²SCAN+rVV10 released this share of a whole cycle's measured heat, which includes the film's condensation: 72% for Al₂O₃. These checks, and any counts of repeated searches, are from calculations in our DFT code, another code. On our DFT code's structures for 81 cases, VASP's barriers and energies differed from that code's by a mean 0.016 eV in r²SCAN+rVV10 (1.4% of their mean size), by 0.009 eV or less in HSE06-D3(BJ) and RPBE (under 1%), and by 0.031 eV in rev-vdW-DF2 (3%). In the 38 quickest of 64 cases that were repeated whole, r²SCAN+rVV10's values differed by a median 0.013 eV (1%). But three of those searches ended with another path or site, and had values up to fourfold, or 1.5 eV, apart. RPBE has no dispersion term, so can put a state that dispersion binds, as it does a large adsorbed molecule, far too high. The methods' agreement is therefore also counted without it."], "members": [{"member": "Cl", "note": "Its own record lists a doubt. In its adsorbed state a bond of the surface's own has already changed. Its barrier is out of a deeper well, in which a ligand has passed to the surface.", "r²SCAN+rVV10": -1.05, "HSE06-D3(BJ)": -1.06, "rev-vdW-DF2": -0.79, "RPBE": 0.82}, {"member": "NEt₂", "note": "Its own record lists a doubt. Its largest rise ends at a product far above its lowest.", "r²SCAN+rVV10": -1.19, "HSE06-D3(BJ)": -1.16, "rev-vdW-DF2": -1.02, "RPBE": 0.52}], "agreement": {"margin": 0.03, "all methods but RPBE": {"on_each_member's_sign": {"agree": 2, "disagree": 0}, "on_each_pair's_order": {"agree": 1, "disagree": 0}}, "all methods": {"on_each_member's_sign": {"agree": 0, "disagree": 2}, "on_each_pair's_order": {"agree": 1, "disagree": 0}}, "HSE06-D3(BJ) against r²SCAN+rVV10": {"on_each_member's_sign": {"agree": 2, "disagree": 0}, "on_each_pair's_order": {"agree": 1, "disagree": 0}, "mean_difference": 0.01, "mean_absolute_difference_as_percent_of_the_mean_size": 1.8, "mean_absolute_difference_in_changes_between_members_as_percent_of_their_mean_size": 28.6}, "rev-vdW-DF2 against r²SCAN+rVV10": {"on_each_member's_sign": {"agree": 2, "disagree": 0}, "on_each_pair's_order": {"agree": 1, "disagree": 0}, "mean_difference": 0.215, "mean_absolute_difference_as_percent_of_the_mean_size": 19.2, "mean_absolute_difference_in_changes_between_members_as_percent_of_their_mean_size": 64.3}, "RPBE against r²SCAN+rVV10": {"on_each_member's_sign": {"agree": 0, "disagree": 2}, "on_each_pair's_order": {"agree": 1, "disagree": 0}, "mean_difference": 1.79, "mean_absolute_difference_as_percent_of_the_mean_size": 159.8, "mean_absolute_difference_in_changes_between_members_as_percent_of_their_mean_size": 114.3}}}, {"quantity": "the reaction energy, in eV", "methods_and_checks": ["Plane-wave PAW DFT on slabs in VASP 6.6.1, with no zero-point terms. A learned potential proposed the structures, r²SCAN+rVV10 converged them, and any other method is a single point on those. This sort of step missed our check against measurements. Against 4 measured apparent activation energies, of silanes with silica's OH and of water with Al–CH₃, with zero-point terms added, r²SCAN+rVV10 was off by 0.27 eV on average (31% of their mean size), and too low in 2. On the same structures the error was 0.26 eV (30%) in HSE06-D3(BJ), 0.28 eV (33%) in rev-vdW-DF2, 0.48 eV (56%) in RPBE. Of 5 differences over 0.3 eV between those cases, r²SCAN+rVV10 had the right sign in 3, and was off by 0.45 eV (55%) on average. One reference was measured in supercritical CO₂, and one is our slope through two measured rates. No barrier of a metal precursor, or on a nitride, was checked. As a rough test of energies, one molecule's ligand exchanges in r²SCAN+rVV10 released this share of a whole cycle's measured heat, which includes the film's condensation: 72% for Al₂O₃. These checks, and any counts of repeated searches, are from calculations in our DFT code, another code. On our DFT code's structures for 81 cases, VASP's barriers and energies differed from that code's by a mean 0.016 eV in r²SCAN+rVV10 (1.4% of their mean size), by 0.009 eV or less in HSE06-D3(BJ) and RPBE (under 1%), and by 0.031 eV in rev-vdW-DF2 (3%). In the 38 quickest of 64 cases that were repeated whole, r²SCAN+rVV10's values differed by a median 0.013 eV (1%). But three of those searches ended with another path or site, and had values up to fourfold, or 1.5 eV, apart. RPBE has no dispersion term, so can put a state that dispersion binds, as it does a large adsorbed molecule, far too high. The methods' agreement is therefore also counted without it."], "members": [{"member": "Cl", "note": "Its own record lists a doubt. Its barrier is out of a deeper well, in which a ligand has passed to the surface.", "r²SCAN+rVV10": -0.55, "HSE06-D3(BJ)": -0.55, "rev-vdW-DF2": -0.43, "RPBE": 0.18}, {"member": "NEt₂", "note": "Its own record lists a doubt. Its largest rise ends at a product far above its lowest.", "r²SCAN+rVV10": -1.19, "HSE06-D3(BJ)": -1.17, "rev-vdW-DF2": -1.0, "RPBE": -0.29}], "agreement": {"margin": 0.03, "all methods but RPBE": {"on_each_member's_sign": {"agree": 2, "disagree": 0}, "on_each_pair's_order": {"agree": 1, "disagree": 0}}, "all methods": {"on_each_member's_sign": {"agree": 1, "disagree": 1}, "on_each_pair's_order": {"agree": 1, "disagree": 0}}, "HSE06-D3(BJ) against r²SCAN+rVV10": {"on_each_member's_sign": {"agree": 2, "disagree": 0}, "on_each_pair's_order": {"agree": 1, "disagree": 0}, "mean_difference": 0.01, "mean_absolute_difference_as_percent_of_the_mean_size": 1.1, "mean_absolute_difference_in_changes_between_members_as_percent_of_their_mean_size": 3.1}, "rev-vdW-DF2 against r²SCAN+rVV10": {"on_each_member's_sign": {"agree": 2, "disagree": 0}, "on_each_pair's_order": {"agree": 1, "disagree": 0}, "mean_difference": 0.155, "mean_absolute_difference_as_percent_of_the_mean_size": 17.8, "mean_absolute_difference_in_changes_between_members_as_percent_of_their_mean_size": 10.9}, "RPBE against r²SCAN+rVV10": {"on_each_member's_sign": {"agree": 1, "disagree": 1}, "on_each_pair's_order": {"agree": 1, "disagree": 0}, "mean_difference": 0.815, "mean_absolute_difference_as_percent_of_the_mean_size": 93.7, "mean_absolute_difference_in_changes_between_members_as_percent_of_their_mean_size": 26.6}}}]}